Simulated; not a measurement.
{"title": "NH₃(g) → NH₂* + H*, at two bonded surface atoms (bare In and bare As) on InAs(110)", "sort": "dissociative adsorption", "process": "epitaxy on InAs from the vapour, or its doping, pretreatment or contamination", "equation": "NH₃(g) → NH₂* + H*", "surface": "InAs(110): unreconstructed, and the face of cleavage rather than the usual one of growth. It is clean. The site is two bonded surface atoms (In and As), which are bare. In the equation, * marks a group on the surface.", "molecules": ["ammonia"], "series": [{"series": "dissociative adsorption, as the reaction changes (crystal: InAs; face: (110); cover of the other sites: none; at two bonded surface atoms (bare In and bare As))", "what_changes": "the reaction", "here": "NH₃(g) → NH₂* + H*"}, {"series": "dissociative adsorption, as the crystal changes (reaction: NH₃(g) → NH₂* + H*; face: (110); cover of the other sites: none; site: two bonded surface atoms)", "what_changes": "the crystal", "here": "InAs, at two bonded surface atoms (bare In and bare As)"}], "method": {"slab": "The slab has 5 atomic layers, and was built at the bulk's r²SCAN+rVV10 lattice constants. Its lowest layer is held, as is the underside's ending of H. The top's reconstruction and cover were chosen, and weren't tested against others. For this record DFT relaxed all but the 24 held atoms of the slab's 72 (In₃₀As₃₀H₁₂), in a periodic cell of 12.90 by 12.17 Å at 90° (1.57 nm²) that is 25 Å high.", "dft": "Plane-wave PAW DFT in our DFT code, with a cutoff of 510 eV (around which the plane waves fade out), a 2×2 mesh of k-points shifted from Γ by 0.5 and 0.5 of a step, Gaussian smearing of 0.02 eV and a dipole correction. Each gas is one molecule in a box, at the same cutoff. Structures were converged on r²SCAN+rVV10's own forces, to 0.03 eV/Å unless a doubt says otherwise, by our optimiser, in which a learned potential only chooses the next point. Each energy is then a single point with a search for lower electronic states, magnetic ones included. The values in HSE06-D3(BJ), rev-vdW-DF2, RPBE and ωB97M-V are such single points on r²SCAN+rVV10's structures, and not those methods' own minima or saddles. RPBE has no dispersion term, so can put a state that dispersion binds, as it does a large adsorbed molecule, far too high.", "search": "Paths were searched with the potential PET-MAD (PET-MAD-S 1.6, learned from r²SCAN without spin), with D3(BJ) added. From 2 choices of reacting atoms it relaxed 103 poses with the bonds half made, tried to climb from 16 of them to saddles, and drove the bonds from 10 other starts, and found 6 paths, repeats included. The choices were of these sorts: NH₂ goes to the In atom and H to the As atom; NH₂ goes to the As atom and H to the In atom. One of the lowest paths was then tried in DFT. Each saddle has a negative curvature in DFT, and was followed down on both sides. A lower path, or another reaction altogether, may exist. Any barrier between the gas and the path's start wasn't searched for in DFT.", "zero_point_terms": "They are harmonic, from the vibrations of 10 atoms at and around the reacting bonds, with all the others held. Each is for r²SCAN+rVV10's own states, and needn't suit a method whose value is between others.", "warnings": "The optimiser's points go through the program's interface for dynamics, which can warn of a trajectory's energy whenever the search jumps to an unrelated structure. A real change of electronic state at a given structure shows against its single point, and is then listed as a doubt."}, "known_errors": ["This sort of step missed our check against measurements. Against 3 measured activation energies of hydrides' and HCl's sticking on Si(001) and Ge(001), with zero-point terms added and the lowest of our mechanisms for each, r²SCAN+rVV10 was off by 0.33 eV on average (98% of their mean size), and too low in each. On the same structures the error was 0.26 eV (77%) in HSE06-D3(BJ), 0.21 eV (62%) in rev-vdW-DF2, 0.19 eV (57%) in RPBE. An apparent activation energy of sticking is only a rough measure of the saddle's energy from the gas.", "In 94 random steps of this kind, a second search with two to four times the tries found a path more than 0.1 eV lower, or one with no barrier, in 6, where barriers averaged 1.0 eV. Six slower ones hadn't ended, and neither search can find a mechanism that wasn't among its routes.", "On our structures, mostly of non-metals, VASP's single points repeated 133 of r²SCAN+rVV10's barriers to 0.008 eV on average (1% of their mean size), and 159 reaction energies to 0.012 eV (1%). A finer k-mesh moved such values by under 0.01 eV on average (under 1%), and by 0.17 eV at most.", "Energies are electronic ones, extrapolated to no smearing, with no zero-point, thermal or entropy terms and no spin–orbit coupling. They hold for this slab and coverage, and the slab's size wasn't varied for this case."], "reacting_bonds": {"site_and_mechanism": "NH₂ goes to the In atom and H to the As atom", "bonds_to_form": ["N73–In8", "H74–As4"], "bonds_to_break": ["N73–H74"]}, "outcome": "One saddle was found on the path.", "values": [{"quantity": "barrier", "definition": "The energy of the saddle less that of the path's start.", "eV": {"r²SCAN+rVV10": 2.15, "HSE06-D3(BJ)": 2.23, "rev-vdW-DF2": 2.02, "RPBE": 2.03, "ωB97M-V": 2.28}, "agreement": "The slab's 4 methods with dispersion span 0.26 eV, or 12% of r²SCAN+rVV10's value.", "zero_point_term_to_add_eV": {"r²SCAN+rVV10": -0.22}}, {"quantity": "saddle's energy from the gas", "definition": "The energy of the saddle less that of the reactants apart. It's negative where the saddle lies below the gas's level.", "eV": {"r²SCAN+rVV10": 0.98, "HSE06-D3(BJ)": 1.07, "rev-vdW-DF2": 1.03, "RPBE": 1.41, "ωB97M-V": 1.12}, "agreement": "The slab's 4 methods with dispersion agree on the sign, and span 0.14 eV, or 14% of r²SCAN+rVV10's value. RPBE, without dispersion, has the same sign as r²SCAN+rVV10.", "zero_point_term_to_add_eV": {"r²SCAN+rVV10": -0.12}}, {"quantity": "reverse barrier", "definition": "The energy of the saddle less that of the path's end.", "eV": {"r²SCAN+rVV10": 0.45, "HSE06-D3(BJ)": 0.49, "rev-vdW-DF2": 0.41, "RPBE": 0.41, "ωB97M-V": 0.63}, "agreement": "The slab's 4 methods with dispersion span 0.22 eV, or 49% of r²SCAN+rVV10's value.", "zero_point_term_to_add_eV": {"r²SCAN+rVV10": -0.04}}, {"quantity": "adsorption energy", "definition": "The energy of the path's start less that of the reactants apart. It's negative where the gas binds, before it reacts. Only places near the reacting sites were searched.", "eV": {"r²SCAN+rVV10": -1.16, "HSE06-D3(BJ)": -1.16, "rev-vdW-DF2": -0.99, "RPBE": -0.62, "ωB97M-V": -1.15}, "agreement": "The slab's 4 methods with dispersion agree on the sign, and span 0.17 eV, or 15% of r²SCAN+rVV10's value. RPBE, without dispersion, has the same sign as r²SCAN+rVV10.", "zero_point_term_to_add_eV": {"r²SCAN+rVV10": 0.11}}, {"quantity": "reaction energy", "definition": "The energy of the path's end less that of the reactants apart. It's negative where the step releases energy. The product is the minimum in which this path ends, and may not be the lowest.", "eV": {"r²SCAN+rVV10": 0.54, "HSE06-D3(BJ)": 0.58, "rev-vdW-DF2": 0.62, "RPBE": 1.0, "ωB97M-V": 0.49}, "agreement": "The slab's 4 methods with dispersion agree on the sign, and span 0.13 eV, or 24% of r²SCAN+rVV10's value. RPBE, without dispersion, has the same sign as r²SCAN+rVV10.", "zero_point_term_to_add_eV": {"r²SCAN+rVV10": -0.08}}, {"quantity": "reaction energy to the lowest product found", "definition": "The same equation's energy, to the lowest product of a separate search over sites and conformers, which a learned potential proposed and DFT relaxed. No path to that product was calculated. This case's series take this value. Its route or site, before it relaxed: NH₂ goes to the In atom and H to the As atom. In it As4 is bonded to H74, In7, In16 and In8; In8 is bonded to N73, As5, As20 and As4; N73 is bonded to H76, H75 and In8; H74 is bonded to As4.", "eV": {"r²SCAN+rVV10": 0.18, "HSE06-D3(BJ)": 0.21, "rev-vdW-DF2": 0.3, "RPBE": 0.62, "ωB97M-V": 0.16}, "agreement": "The slab's 4 methods with dispersion agree on the sign, and span 0.14 eV, or 78% of r²SCAN+rVV10's value. RPBE, without dispersion, has the same sign as r²SCAN+rVV10."}], "rate_constants": {"about": "log₁₀ of rates in s⁻¹ over one saddle at one site, by harmonic transition-state theory. Each takes its method's energies, and r²SCAN+rVV10's quantum vibrations of the atoms that the zero-point terms cover, with those under 50 cm⁻¹ raised to that. The spread is that of the methods with dispersion. It isn't the whole error, since tunnelling, other paths, anharmonic motion and the other atoms' entropy are left out. None is given where a barrier is too low for the theory, or from a molecule that the method binds by under 3kT. They haven't been checked against measurements, and aren't rates of growth or etching.", "tables": [{"of": "From the gas over the saddle. It's for a free site and an ideal gas at 1 Torr, and holds while adsorbed molecules mostly desorb again. None is given where they would mostly fill the site.", "rates": [{"celsius": 400, "log10_per_second": {"r²SCAN+rVV10": -3.7, "HSE06-D3(BJ)": -4.3, "rev-vdW-DF2": -4.0, "RPBE": -6.9, "ωB97M-V": -4.7}, "spread_in_decades": 1.0}, {"celsius": 550, "log10_per_second": {"r²SCAN+rVV10": -2.4, "HSE06-D3(BJ)": -2.9, "rev-vdW-DF2": -2.7, "RPBE": -5.0, "ωB97M-V": -3.3}, "spread_in_decades": 0.9}, {"celsius": 700, "log10_per_second": {"r²SCAN+rVV10": -1.5, "HSE06-D3(BJ)": -1.9, "rev-vdW-DF2": -1.7, "RPBE": -3.7, "ωB97M-V": -2.2}, "spread_in_decades": 0.7}]}, {"of": "From the path's start over the saddle. The molecule can desorb instead, so this doesn't rank gases by how readily they react.", "rates": [{"celsius": 400, "log10_per_second": {"r²SCAN+rVV10": -1.5, "HSE06-D3(BJ)": -2.1, "rev-vdW-DF2": -0.6, "RPBE": -0.6, "ωB97M-V": -2.5}, "spread_in_decades": 1.9}, {"celsius": 550, "log10_per_second": {"r²SCAN+rVV10": 1.2, "HSE06-D3(BJ)": 0.7, "rev-vdW-DF2": 1.9, "RPBE": 1.9, "ωB97M-V": 0.4}, "spread_in_decades": 1.5}, {"celsius": 700, "log10_per_second": {"r²SCAN+rVV10": 3.1, "HSE06-D3(BJ)": 2.7, "rev-vdW-DF2": 3.7, "RPBE": 3.7, "ωB97M-V": 2.4}, "spread_in_decades": 1.3}]}, {"of": "Backwards from the path's end over the saddle.", "rates": [{"celsius": 400, "log10_per_second": {"r²SCAN+rVV10": 9.1, "HSE06-D3(BJ)": 8.8, "rev-vdW-DF2": 9.4, "RPBE": 9.4, "ωB97M-V": 7.8}, "spread_in_decades": 1.6}, {"celsius": 550, "log10_per_second": {"r²SCAN+rVV10": 9.7, "HSE06-D3(BJ)": 9.4, "rev-vdW-DF2": 9.9, "RPBE": 9.9, "ωB97M-V": 8.6}, "spread_in_decades": 1.3}, {"celsius": 700, "log10_per_second": {"r²SCAN+rVV10": 10.1, "HSE06-D3(BJ)": 9.9, "rev-vdW-DF2": 10.3, "RPBE": 10.3, "ωB97M-V": 9.1}, "spread_in_decades": 1.2}]}]}, "states": {"about": "All of these are r²SCAN+rVV10's, unless a key names another method. An atom's number is its place in the cell, and a bonded neighbour is any atom within about 1.3 times the sum of the covalent radii, which at a saddle can be a mere contact. Energies count from the surface before the step, with any arriving gas far away. An imaginary wavenumber is from DFT's curvature along a direction that the optimiser's model gave, so its size is a lower limit. Stiff vibrations are the harmonic ones above 1300 cm⁻¹, of the atoms around the reacting bonds alone. A slab's gap and edges are those of the whole thin slab at its k-points, surface states and underside included, so they aren't the material's own. Those points omit Γ, so they can overstate even the slab's gap, and serve only to compare states. Where a molecule has no bound empty level, its LUMO is a state of its box. The dipole is the whole cell's, and is positive where its positive end is on top.", "in_order": [{"state": "the surface before the step", "is": "a minimum", "bonded_neighbours_Å": {"As4": "In7 2.61, In8 2.61, In16 2.65", "In8": "As20 2.60, As5 2.61, As4 2.61"}, "bader_charges_e": {"As4": -0.68, "In8": 0.74}, "gap_eV": {"r²SCAN+rVV10": 1.79, "HSE06-D3(BJ)": 2.13}, "band_edges_from_the_vacuum_eV": {"r²SCAN+rVV10": {"highest_filled": -5.36, "lowest_empty": -3.57}, "HSE06-D3(BJ)": {"highest_filled": -5.51, "lowest_empty": -3.38}}, "dipole_e_Å": 0.12}, {"state": "the arriving gas", "is": "a molecule of NH₃", "lengths_Å": {"N73–H74": 1.01}, "stiff_vibrations_per_cm": [1670, 1671, 3473, 3592, 3595], "bonded_neighbours_Å": {"N73": "H74 1.01, H75 1.01, H76 1.01", "H74": "N73 1.01"}, "bader_charges_e": {"N73": -1.05, "H74": 0.35}, "homo_lumo_gap_eV": {"r²SCAN+rVV10": 6.23, "HSE06-D3(BJ)": 6.76}}, {"state": "the path's start", "is": "a minimum", "energy_eV": -1.16, "lengths_Å": {"N73–In8": 2.35, "H74–As4": 3.98, "N73–H74": 1.01}, "stiff_vibrations_per_cm": [1636, 1648, 3370, 3455, 3553], "bonded_neighbours_Å": {"As4": "In7 2.60, In8 2.64, In16 2.64", "In8": "N73 2.35, As20 2.62, As5 2.64, As4 2.64", "N73": "H74 1.01, H76 1.02, H75 1.02, In8 2.35", "H74": "N73 1.01"}, "bader_charges_e": {"As4": -0.73, "In8": 0.9, "N73": -1.14, "H74": 0.4, "sum over the atoms from the gas": 0.08}, "gap_eV": {"r²SCAN+rVV10": 1.83, "HSE06-D3(BJ)": 2.17}, "dipole_e_Å": 0.48}, {"state": "the saddle", "is": "a saddle", "energy_eV": 0.98, "lengths_Å": {"N73–In8": 2.1, "H74–As4": 1.65, "N73–H74": 1.65}, "angles_deg": {"H74–N73–In8": 76, "N73–H74–As4": 167}, "imaginary_wavenumber_per_cm": 557, "stiff_vibrations_per_cm": [1530, 3450, 3575], "bonded_neighbours_Å": {"As4": "H74 1.65, In7 2.59, In16 2.64", "In8": "N73 2.10, As5 2.56, As20 2.58", "N73": "H76 1.01, H75 1.02, In8 2.10", "H74": "As4 1.65"}, "bader_charges_e": {"As4": -0.53, "In8": 1.02, "N73": -1.23, "H74": 0.04, "sum over the atoms from the gas": -0.44}, "gap_eV": {"r²SCAN+rVV10": 1.83, "HSE06-D3(BJ)": 2.19}, "dipole_e_Å": 0.2, "other_bonds_since_the_reactants": "As4–In8 parted"}, {"state": "the path's end", "is": "a minimum", "energy_eV": 0.54, "lengths_Å": {"N73–In8": 2.05, "H74–As4": 1.54, "N73–H74": 3.33}, "stiff_vibrations_per_cm": [1535, 2042, 3482, 3583], "bonded_neighbours_Å": {"As4": "H74 1.54, In7 2.61, In16 2.65, In8 3.18", "In8": "N73 2.05, As5 2.58, As20 2.62, As4 3.18", "N73": "H76 1.01, H75 1.01, In8 2.05", "H74": "As4 1.54"}, "bader_charges_e": {"As4": -0.25, "In8": 1.07, "N73": -1.23, "H74": -0.29, "sum over the atoms from the gas": -0.8}, "gap_eV": {"r²SCAN+rVV10": 1.85, "HSE06-D3(BJ)": 2.19}, "dipole_e_Å": 0.12, "other_bonds_since_the_reactants": "As4–In8 parted"}]}, "structures": {"about": "Positions in Å of the reacting groups and the atoms that hold them, with the vacuum along +z. The slab is periodic in its plane, so two bonded atoms may be printed a cell apart. The minima and saddles are r²SCAN+rVV10's.", "the path's start": "As4 2.16 4.29 16.30; As5 6.44 4.29 16.30; In7 0.01 5.54 15.57; In8 4.30 5.73 15.75; In16 2.16 2.99 14.00; As20 4.30 7.49 13.81; N73 4.28 7.38 17.42; H74 4.20 7.01 18.37; H75 3.51 8.02 17.27; H76 5.13 7.95 17.38", "the saddle": "As4 1.95 4.11 16.40; As5 6.46 4.20 16.30; In7 -0.13 5.44 15.61; In8 4.73 6.02 15.80; In16 2.20 3.07 14.00; As20 4.30 7.53 13.76; N73 3.56 6.80 17.36; H74 2.65 5.56 16.77; H75 3.26 7.77 17.27; H76 3.86 6.64 18.32", "the path's end": "As4 2.18 4.44 16.08; As5 6.49 4.23 16.33; In7 -0.13 5.53 15.55; In8 4.83 6.20 16.07; In16 2.11 2.93 13.90; As20 4.35 7.51 13.85; N73 4.07 7.18 17.70; H74 2.72 5.53 15.14; H75 3.89 8.17 17.54; H76 4.63 7.11 18.54"}, "run_times": ["relaxations with the learned potential PET-MAD and D3(BJ) (72 atoms): 22 s on 8 vCPUs (AMD EPYC).", "search for the step's paths with the learned potential PET-MAD and D3(BJ) (76 atoms): 539 s on 16 vCPUs (Intel Xeon).", "r²SCAN+rVV10 relaxation in our DFT code, with the learned potential PET-MAD choosing the steps, 6 runs (72 to 76 atoms): 72 to 263 s each on 16 vCPUs (AMD EPYC, Intel Xeon).", "r²SCAN+rVV10 single point in our DFT code, with a search for lower electronic states, 9 runs (72 to 76 atoms): 124 to 300 s each on 16 vCPUs (AMD EPYC, AMD EPYC 9755, Intel Xeon, Intel Xeon 6975P-C).", "r²SCAN+rVV10 relaxation of a molecule in our DFT code, with the learned potential PET-MAD choosing the steps (4 atoms): 12 s on 8 vCPUs (AMD EPYC).", "r²SCAN+rVV10 single point of a molecule in our DFT code, with a search for lower electronic states (4 atoms): 13 s on 8 vCPUs (AMD EPYC).", "r²SCAN+rVV10 search for saddles and their ends in our DFT code, with the learned potential PET-MAD choosing the steps (76 atoms): 801 s on 16 vCPUs (AMD EPYC).", "search for the lowest product with the learned potential PET-MAD and D3(BJ) (76 atoms): 167 s on 16 vCPUs (AMD EPYC).", "rev-vdW-DF2 single point in our DFT code, with a search for lower electronic states, 2 runs (72 to 76 atoms): 132 to 194 s each on 16 vCPUs (AMD EPYC 9755).", "RPBE single point in our DFT code, with a search for lower electronic states, 2 runs (72 to 76 atoms): 76 to 131 s each on 16 vCPUs (AMD EPYC, Intel Xeon).", "HSE06-D3(BJ) single point in our DFT code, with a search for lower electronic states, 2 runs (72 to 76 atoms): 23 to 27 s each on one H100.", "ωB97M-V single point in our DFT code, with a search for lower electronic states, 2 runs (72 to 76 atoms): 67 to 71 s each on one H100.", "rev-vdW-DF2 single point of a molecule in our DFT code, with a search for lower electronic states (4 atoms): 10 s on 8 vCPUs (AMD EPYC).", "RPBE single point of a molecule in our DFT code, with a search for lower electronic states (4 atoms): 6 s on 8 vCPUs (AMD EPYC).", "HSE06-D3(BJ) single point of a molecule in our DFT code, with a search for lower electronic states (4 atoms): 11 s on 8 vCPUs (AMD EPYC).", "ωB97M-V single point of a molecule in our DFT code, with a search for lower electronic states (4 atoms): 32 s on 8 vCPUs (AMD EPYC).", "rev-vdW-DF2 single points on 3 structures in our DFT code, with a search for lower electronic states (76 atoms): 862 s on 16 vCPUs (Intel Xeon).", "RPBE single points on 3 structures in our DFT code, with a search for lower electronic states (76 atoms): 308 s on 16 vCPUs (Intel Xeon 6975P-C).", "HSE06-D3(BJ) single points on 3 structures in our DFT code, with a search for lower electronic states (76 atoms): 97 s on one H100.", "ωB97M-V single points on 3 structures in our DFT code, with a search for lower electronic states (76 atoms): 210 s on one H100.", "r²SCAN+rVV10 force constants by finite differences in our DFT code, 4 runs (72 to 76 atoms): 574 to 2,420 s each on 16 vCPUs (AMD EPYC, AMD EPYC 9755, Intel Xeon, Intel Xeon 6975P-C).", "r²SCAN+rVV10 force constants by finite differences in our DFT code (4 atoms): 40 s on 8 vCPUs (AMD EPYC)."]}